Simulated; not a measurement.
{"film": "amorphous In–Ga–Zn oxide (In:Ga:Zn = 1:3:2)", "defect": "one N in place of an O", "series": "N atoms in place of O in amorphous In–Ga–Zn oxide (In:Ga:Zn = 1:3:2), from site to site", "method": "Plane-wave PAW DFT in our DFT code, at the one k-point (¼, ¼, ¼) and at the film's own fixed lattice. r²SCAN found the structures, with the middle of a smooth cutoff at 330 eV in the searches and then at 540 eV. HSE06, DD-PBE0 and HISS are single points at those structures, at 510 eV. DD-PBE0 has 1/ε∞ = 0.294 of exact exchange, by the film's calculated ε∞, and HISS is a double range-separated hybrid. An even number of electrons was relaxed without spin, and then tested for a lower magnetic state in r²SCAN, but not in the hybrids. \"HSE06, relaxed\" is no single point, but has each structure converged again in HSE06. At each charge DFT relaxed starting structures about the site. Where a first round of those gave a form of the wanted sort, with an even number of electrons, a learned potential proposed more. The lowest form of that sort was taken, which needn't be the lowest in the cell. Where hops were searched, it then settled, step by step, into any lower minimum that it reaches with its charge kept, either over less than 0.2 eV or, if that minimum is no hop away, by a way no higher than its lowest hop. The film wasn't annealed about it. At −1 it's the ion N³⁻ at the chosen O's site, or within 2.5 Å of it. At 0 that N has one hole, and at +1 it's bonded to a neighbouring O, wherever the two then lie. A lone N with two holes, or one that is bonded to several O, wasn't searched. A single hole counts as trapped if two atoms have at least 0.45 of its spin in r²SCAN, by Hirshfeld's moments. r²SCAN tends to spread a hole, and to distort the film too little about it. It may find none where a hybrid would, and the hybrids' single points may bind one too weakly. That, or a missed form, would make the correlation energy U too low. A formation energy has the Fermi level at the same method's conduction edge, counts N from ½N₂ and O from ½O₂ at rest, and has Kumagai and Oba's correction for a charge's images. A level (q/q′) is the Fermi level at which those charges' lowest forms tie. Unless they say otherwise, levels are counted from the same method's conduction edge in the perfect cell, with its atoms at rest, so a positive one is in the band. The valence edge is that cell's highest filled level, and a level under it means that the holes would rather be in the band. Two charges' forms may lie at different places, and what is calculated from both then includes the energy of that move. The edges are from a 2×2×2 mesh through Γ. Electrons that spread over more than a quarter of the atoms are the band's, and give no value. Atoms' charges and spins, lengths and harmonic wavenumbers are r²SCAN's, the last with all but the defect's own atoms held. A free energy adds the ideal gases, those atoms' modes and an O₂'s spin states, less the chosen O's three modes for each O of the film that those atoms include or replace, and no other change in the film's vibrations or edges. To see whether the glass itself had relaxed, each of r²SCAN's forms was undone and relaxed, which can miss a gain. A form one hop away wasn't, and may include one. It's the end of a hop that was recorded, and others may end lower. In, Ga and Zn count as bonded to O, F or N within 2.65, 2.35 and 2.5 Å, and to Cl within 0.35 more. Two anions are bonded within 2.1 Å, or 2.3 with Cl. A metal's count of O leaves out an added O₂. Its bond to O is broken or made if it passes that length by 0.15 Å on both sides. Coordinates are in Å from the middle of the defect's anions, or from the O that has most of a lone hole, as are a form's distances to the chosen site and to other forms. The film's change leaves out any atom that is added or taken out, with its bonds.", "film's_making": "The film is modelled by 8 cubic, periodic and stoichiometric cells of 168 atoms, with no surface and no hydrogen of their own. A learned potential cooled each from a melt, at 10 K/ps from 1,900 to 700 K, at no pressure. r²SCAN relaxed the cells to zero pressure, though a cube keeps a shear stress of about 1 GPa, and aged them: it put a vacancy (neutral, and +2) or a proton at each O, or a hydride beside each metal atom, relaxed, undid that and relaxed again, and kept any form that was over 0.04 eV lower with no O–O or metal–metal bond. A wider search can still find lower ones. A sputtered or ALD film isn't made so, and its structure may differ.", "known_errors": "At 30 sites of ten such defects in three compositions, r²SCAN's search was repeated with up to twice the starts and other random shakes. Of their 55 forms, 51 kept their energy within 0.05 eV. The other four differed by 0.3 to 0.5 eV (20 to 35% of r²SCAN's mean gap), two each way, so a search can miss a lower form. In cells four times as large, relaxed again in r²SCAN at the lower cutoff and with no new search, 55 formation energies moved by 0.13 eV, and 39 levels by 0.12 (root mean squares; both about 9% of that gap). Those of charged added O, of two holes and of two trapped electrons moved by up to 0.5. At the same structures, 16 r²SCAN levels differed in VASP by 0.04 eV, and 47 formation energies by 0.08 (root mean squares; 3 and 6% of that gap). From each method's conduction edge, 27 two-electron levels of added O, and of N, F or Cl in an O's place, lay on average 0.60 eV higher in r²SCAN than in the RPA with G₀W₀'s edge, and 0.42 higher in HSE06 (20 and 14% of G₀W₀'s gap). DD-PBE0's and HISS's differed from the RPA's by 2 and 4% of it (root mean squares).", "lab_check": "No energy or level of this defect in an amorphous film was compared with a measurement, so those and their trends with composition are unchecked. In crystals, the enthalpies of making Zn₃N₂, GaN and InN from their metals' oxides and N₂, with O₂ given off, were compared with measured ones, at 298 K and with r²SCAN's harmonic modes. HSE06's were 8% too low (0.39 eV for each N; a root mean square), which misses our bar of 0.2 eV, DD-PBE0's 8%, r²SCAN's 6% and HISS's 3%. HSE06's changes between metals were off by 22% of the measured changes, within our bar of 50%. In crystalline ZnO, the (0/−1) level's depth under the conduction edge was compared with a measured optical threshold. HSE06's was 45% too shallow (0.95 eV), which misses our bar of 0.3 eV, r²SCAN's 72%, DD-PBE0's 30% and HISS's 27%, though a threshold can overstate a level's depth. There HSE06 puts most of the neutral form's hole on N, as is observed. The level's change between oxides is unchecked. HSE06's gap of amorphous InGaZnO₄ is 21% under measured ones, and DD-PBE0's and HISS's are 8 to 9% over.", "cell": {"atoms": "In12 Ga36 Zn24 O96", "side_Å": 12.81, "film's_density_g/cm³": 5.48}, "site": "cell 2, site 85 (GaZn3), an O that was chosen at random, apart from its cell's others", "that_O_in_the_perfect_film": {"its_metals_(and_how_many_O_each_has)": "Ga at 1.82 Å (4 O), Zn at 1.99 Å (5 O), Zn at 2.00 Å (5 O), Zn at 2.02 Å (6 O)", "Bader_charge_e": -1.3, "electron's_potential_energy_over_the_mean_at_O_eV": 0.39, "atoms_within_3.5_Å_of_it_xyz": "O 0.00 0.00 0.00; Ga -0.69 1.33 -1.04; Zn 1.41 0.44 1.34; Zn -1.41 -1.12 0.86; Zn 1.35 -0.68 -1.35; O 0.32 -1.50 2.25; O 0.83 1.45 -2.16; O -2.68 0.23 0.62; O 2.80 0.34 -0.28; O -0.33 -1.45 -2.52; O -0.89 2.84 0.05; O -0.85 -2.86 0.09; O 0.66 2.03 2.15; O 2.04 -2.25 -0.17; Ga 0.78 -2.80 1.03; O -2.32 0.98 -1.99"}, "cell's_gap_eV": {"r²SCAN": 1.63, "HSE06": 2.78, "DD-PBE0": 3.92, "HISS": 3.7, "HSE06, relaxed": 2.83}, "calculated_static_permittivity_in_the_correction": 11.3, "charges": [{"charge": "+1", "starting_structures": "33, of which 1 shared their charge with a band, or had no bond to hold it", "it_is": "N bonded to an O", "bonds": ["O–N at 1.542 Å"], "its_anions": [{"atom": "O", "its_metals_(and_how_many_O_each_has)": "Ga at 1.94 Å (5 O), In at 2.37 Å (6 O)", "Bader_charge_e": -0.93}, {"atom": "N", "its_metals_(and_how_many_O_each_has)": "Zn at 1.89 Å (3 O), Ga at 1.91 Å (3 O), Zn at 2.09 Å (4 O)", "Bader_charge_e": -0.92}], "from_the_chosen_site_Å": 1.5, "film's_change": {"furthest_move": "Zn by 1.22 Å", "move_over_0.5_Å": "2 Zn and 3 O", "bonds_broken": "2 In–O, 3 Ga–O and 3 Zn–O", "bonds_made": "2 Ga–O and 3 Zn–O"}, "atoms_within_3.5_Å_xyz": "O -0.67 0.26 0.28; N 0.67 -0.26 -0.28; Ga 0.60 0.95 -1.74; Zn -0.11 -1.86 -0.93; Ga -0.03 1.80 1.28; Zn 2.41 -0.06 0.86; O 0.32 2.48 -0.71; O -1.15 0.51 -2.55; Ga -2.61 -0.10 -1.35; O 1.81 1.83 1.51; O -0.54 0.84 2.83; In -2.33 -0.09 1.93; O -1.97 -1.85 -1.60; O 1.80 -2.03 1.81; O -1.25 -1.87 2.42; O -3.32 0.68 0.15; O 0.94 -1.76 -2.87", "its_own_atoms'_wavenumbers_cm⁻¹": [766, 662, 585, 443, 369, 238], "highest_filled_Kohn–Sham_level,_where_it's_over_the_valence_edge_and_lies_at_the_defect,_from_the_conduction_edge_eV": {"HSE06, relaxed": -2.61}, "formation_energy_eV": {"r²SCAN": 5.85, "HSE06": 6.1, "DD-PBE0": 6.66, "HISS": 6.84, "HSE06, relaxed": 6.11}, "of_which_the_images'_correction_in_r²SCAN_eV": 0.16, "to_add_for_a_free_energy_eV": {"against": "1 bar of N₂ and 0.2 bar of O₂"}}, {"charge": "0", "starting_structures": "7, of which 1 shared their charge with a band, or had no bond to hold it", "its_anions": [{"atom": "N", "its_metals_(and_how_many_O_each_has)": "Ga at 1.89 Å (3 O), Zn at 1.96 Å (3 O), Zn at 1.98 Å (3 O), Zn at 2.14 Å (5 O)", "Bader_charge_e": -1.27, "spin": 0.57}], "atoms_with_at_least_0.1_of_the_hole's_spin": [{"atom": "N", "its_metals_(and_how_many_O_each_has)": "Ga at 1.89 Å (3 O), Zn at 1.96 Å (3 O), Zn at 1.98 Å (3 O), Zn at 2.14 Å (5 O)", "Bader_charge_e": -1.27, "spin": 0.57, "is_the_defect's_own_atom": true}], "from_the_chosen_site_Å": 0.1, "film's_change": {"furthest_move": "O by 0.90 Å", "move_over_0.5_Å": "4 O, 2 Zn and 1 Ga", "bonds_broken": "1 In–O, 1 Ga–O and 3 Zn–O", "bonds_made": "2 Ga–O and 2 Zn–O"}, "atoms_within_3.5_Å_xyz": "N 0.00 0.00 0.00; Ga -0.62 1.28 -1.25; Zn 1.40 0.60 1.22; Zn -1.58 -1.17 0.24; Zn 1.38 -0.75 -1.44; O -2.42 0.56 0.71; O 0.92 1.34 -2.31; O -0.26 -1.49 -2.40; O 2.82 0.24 -0.39; O -0.98 2.81 -0.22; Ga -1.41 2.06 1.66; O 0.67 -1.63 2.48; O 0.45 2.26 2.00; O -0.81 -2.94 0.12; Ga 0.81 -2.78 1.03; O 2.05 -2.31 -0.25; O -2.35 0.91 -2.07", "formation_energy_eV": {"r²SCAN": 4.73, "HSE06": 5.01, "DD-PBE0": 5.12, "HISS": 5.42, "HSE06, relaxed": 5.0}}, {"charge": "−1", "starting_structures": "25", "it_is": "a nitride ion", "its_anions": [{"atom": "N", "its_metals_(and_how_many_O_each_has)": "Ga at 1.88 Å (3 O), Zn at 1.94 Å (3 O), Zn at 1.99 Å (3 O), Ga at 2.00 Å (4 O)", "Bader_charge_e": -1.58}], "from_the_chosen_site_Å": 0.99, "film's_change": {"furthest_move": "O by 1.13 Å", "move_over_0.5_Å": "6 O, 1 Zn and 1 Ga", "bonds_broken": "1 In–O, 1 Ga–O and 2 Zn–O", "bonds_made": "2 Ga–O and 1 Zn–O"}, "atoms_within_3.5_Å_xyz": "N 0.00 0.00 0.00; Ga -0.20 0.81 -1.68; Zn -1.06 -1.60 0.29; Zn 1.86 0.20 0.68; Ga -0.68 1.56 1.07; O -0.47 2.52 -0.94; O 1.09 2.10 1.39; O -1.44 0.70 2.56; Zn 1.94 -1.13 -2.05; O -2.88 -1.12 0.06; O 1.31 -2.07 1.95; O 1.36 0.81 -2.74; O -1.90 0.44 -2.58; O -0.25 -3.28 -0.39; O 3.27 -0.14 -0.88; O 0.25 -1.88 -2.88; O -1.69 -1.99 2.27", "its_own_atoms'_wavenumbers_cm⁻¹": [684, 604, 461], "highest_filled_Kohn–Sham_level,_where_it's_over_the_valence_edge_and_lies_at_the_defect,_from_the_conduction_edge_eV": {"r²SCAN": -1.21, "HSE06": -2.28, "DD-PBE0": -3.39, "HISS": -3.12, "HSE06, relaxed": -2.31}, "formation_energy_eV": {"r²SCAN": 3.84, "HSE06": 3.61, "DD-PBE0": 3.21, "HISS": 3.6, "HSE06, relaxed": 3.58}, "of_which_the_images'_correction_in_r²SCAN_eV": 0.05, "to_add_for_a_free_energy_eV": {"against": "1 bar of N₂ and 0.2 bar of O₂"}}], "between_the_charges'_forms_in_r²SCAN_Å": {"+1 and 0": 1.4, "+1 and −1": 0.8, "0 and −1": 0.9}, "levels_from_the_conduction_edge_eV": {"(+1/−1)": {"r²SCAN": -1.0, "HSE06": -1.25, "DD-PBE0": -1.72, "HISS": -1.62, "HSE06, relaxed": -1.27}, "(+1/0)": {"r²SCAN": -1.13, "HSE06": -1.09, "DD-PBE0": -1.54, "HISS": -1.42, "HSE06, relaxed": -1.11}, "(0/−1)": {"r²SCAN": -0.88, "HSE06": -1.41, "DD-PBE0": -1.91, "HISS": -1.82, "HSE06, relaxed": -1.42}}, "those_levels_over_the_valence_edge_eV": {"(+1/−1)": {"r²SCAN": 0.62, "HSE06": 1.54, "DD-PBE0": 2.19, "HISS": 2.08, "HSE06, relaxed": 1.56}, "(+1/0)": {"r²SCAN": 0.5, "HSE06": 1.69, "DD-PBE0": 2.37, "HISS": 2.28, "HSE06, relaxed": 1.72}, "(0/−1)": {"r²SCAN": 0.74, "HSE06": 1.38, "DD-PBE0": 2.01, "HISS": 1.88, "HSE06, relaxed": 1.41}}, "correlation_energy_U,_the_second_electron's_level_less_the_first's_eV": {"r²SCAN": 0.24, "HSE06": -0.32, "DD-PBE0": -0.36, "HISS": -0.4, "HSE06, relaxed": -0.31}, "stablest_of_these_charges_at_the_conduction_edge,_before_any_hop": {"r²SCAN": "−1", "HSE06": "−1", "DD-PBE0": "−1", "HISS": "−1", "HSE06, relaxed": "−1"}, "those_methods_agree_on_it": true, "formation_energy_of_this_site's_bare_vacancy,_before_any_settling_elsewhere,_by_charge_eV": {"+2": {"r²SCAN": 3.65, "HSE06": 4.02, "DD-PBE0": 5.08, "HISS": 5.21, "HSE06, relaxed": 4.07}, "0": {"r²SCAN": 3.8, "HSE06": 3.64, "DD-PBE0": 3.75, "HISS": 4.1, "HSE06, relaxed": 3.63}}, "energy_of_filling_it_from_½N₂,_with_electrons_at_the_conduction_edge_eV": {"from charge 0 to −1": {"r²SCAN": 0.05, "HSE06": -0.03, "DD-PBE0": -0.54, "HISS": -0.5, "HSE06, relaxed": -0.05}, "from charge +2 to −1": {"r²SCAN": 0.19, "HSE06": -0.42, "DD-PBE0": -1.87, "HISS": -1.61, "HSE06, relaxed": -0.49}}, "note_on_the_runs": "A run of rough relaxations has up to four, with the time of all and the steps of the longest.", "run_times": ["rough r²SCAN relaxations of a search, in our DFT code, 44 runs (168 atoms): 156 to 4,766 s each on 4 vCPUs (AMD EPYC, Intel Xeon).", "relaxations with a learned potential, and not DFT, 2 runs (168 atoms): 5 to 7 s each on one shared H100.", "r²SCAN relaxation and single point, in our DFT code, 7 runs (168 atoms): 165 to 873 s each on 8 vCPUs (AMD EPYC, Intel Xeon).", "single points in HSE06, DD-PBE0, HISS, with the search for lower states, in our DFT code, 3 runs (168 atoms): 57 to 105 s each on one H100.", "HSE06 relaxation and single point, in our DFT code, 4 runs (168 atoms): 20 to 62 s each on one H100.", "r²SCAN force constants by finite differences, in our DFT code, 3 runs (168 atoms): 270 to 1,166 s each on 8 vCPUs (Intel Xeon).", "the molecule N₂ in each method, with its modes, in our DFT code (2 atoms): 301 s on 8 vCPUs (Intel Xeon).", "the molecule O₂ in each method, in our DFT code (2 atoms): 68 s on one H200.", "rough r²SCAN relaxations of a search, in our DFT code (168 atoms): 31 s on 8 vCPUs (AMD EPYC).", "single points in HSE06, DD-PBE0, HISS, with the search for lower states, in our DFT code (168 atoms): 41 s on one H200.", "single points in r²SCAN, HSE06, DD-PBE0, HISS, with the search for lower states, in our DFT code (168 atoms): 127 s on one H200.", "single points in HSE06, with the search for lower states, in our DFT code (168 atoms): 43 s on one H200."]}